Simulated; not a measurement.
{"property": "capture of carriers at a defect's level", "host": "monoclinic HfO₂", "formula": "HfO2", "space_group": "P2_1/c", "defect": "S on a site of O next to Sr on a site of Hf", "symbol": "S_O–Sr_Hf", "level": "(+2/+1)", "lies_on": "site 2 of O's 2 kinds (3 Hf at a mean 2.08 Å in the crystal)", "method": "Every value is calculated by DFT, and not measured, in our plane-wave PAW DFT code. Each is under its method's name: the screened hybrid HSE06; DD-r²SCAN, which is r²SCAN with a share of 1/ε∞ = 0.22 of unscreened exact exchange; the middle-range hybrid HISS; or plain r²SCAN, whose gap is too narrow. The cell has 144 sites, on r²SCAN's lattice, with one mean-value k-point and smooth cutoffs centred on 510 eV (HSE06 and HISS) and 540 eV (DD-r²SCAN and r²SCAN). Each charge's start came from a search of many sites, shapes and spins in r²SCAN and HSE06, on an earlier build. HSE06 relaxed those starts. To find two states that a downhill path joins, one charge's structure is then given the other charge and relaxed. Each method relaxed both states at those spins, and followed each along the line through the minima, with closed shells kept unpolarised. Lower electronic states were searched for at both minima's structures, and not at the other points. The points take a looser SCF tolerance than the default, which moved a test's energy by under 0.2 meV. Where the carrier leaves its orbital on the defect, the difference of the two curves is extended as a straight line. Levels have Kumagai and Oba's correction (Phys. Rev. B 89, 195205), and count from that method's own band edges. The ions beyond the cell are added, as a second vibration that a point charge displaces, to the relaxation energies, Huang–Rhys factors, light, barriers and cross-sections. Cross-sections follow Alkauskas, Yan and Van de Walle (Phys. Rev. B 90, 075202), on each method's anharmonic curves. All take HSE06's electron–phonon coupling with the bands within 26 meV of the edge, uncorrected for the cell's charge, and a point charge's Sommerfeld factor at HSE06's harmonic mean mass. That analysis is by our own code. There is no spin–orbit coupling, dispersion term, vibrational entropy or narrowing of the gap by vibrations.", "lab_check": {"result": "This kind missed most of the marks that were set before it was compared with measurements. Only its levels passed. The figures are HSE06's, mostly for Si, Ge and GaN, and no gate oxide or silicon nitride was checked.", "levels": "Passed in HSE06 and DD-r²SCAN, and missed in the other two. 55 of 57 were found, and missed by 0.13 eV on average (10% of the gap), and by up to 0.67. DD-r²SCAN's missed by 0.13, HISS's by 0.18 and r²SCAN's by 0.28. Differences within a host missed by 0.14 eV, which is 90% of their mean size, though those over 0.2 eV had the right sign in 93% of pairs. The only three in oxides (Ga₂O₃ and ZnO) were all about 0.4 eV too shallow (34 to 71% of their depth). HSE06's gaps of GaN and AlN are 8% too narrow, and the other hybrids' 5 to 16% too wide. Oxides' gaps may be further off.", "relaxation_energies": "Missed. 20 were too large by 0.17 eV on average (53% of the measured mean), as an offset and not a factor, and the other hybrids' were larger still. In GaN about 0.07 eV of that comes from how the measured ones are defined. Changes within a host were good to 28%, and those over 0.1 eV had the right sign in 96% of pairs. Ten phonon energies were 37% too low, largely as they leave out the ions beyond the cell.", "light": "Missed. All 16 energies were too low, by 0.45 eV on average (17%; DD-r²SCAN's missed by 12% and HISS's by 11%) and by up to 1.3 in ZnO, though changes over 0.2 eV within a host all had the right sign. Ten widths in GaN were within 11% on average, but their order was unreliable.", "cross_sections": "Missed badly. 30 of 44 got a value. The 16 that release under three times their relaxation energy were off by a median factor of 10, and by up to 10⁵. The other 14 were off by a median factor of about 6,000, and by up to 10¹⁰ or more, nearly all too low, as were all 7 at attractive centres.", "barriers": "Missed. The cross-sections' own had a value for only 11, which missed by 0.02 eV on average, or as much as their size. Of the 16 classical barriers on the curves, 8 were under 0.1 eV, and the rest were 0.12 to 2.3 eV. So a high barrier or a small cross-section here doesn't show that the real capture is slow."}, "known_error": "A random sample, of 69 levels of 25 defects, was repeated in HSE06 in a cell about twice as large, at one k-point. In gaps over 2 eV the levels moved by 0.3% of the gap on average, the relaxation energies by 1.5% of their mean and the barriers by 5% of theirs. In narrower gaps those were 1.3%, 7% and 27%, the last mostly in a few cases. Cross-sections typically moved under twofold, but at worst by over 10⁵ (in Ge). By the later, fuller set of those repeats, about one in nine distances between the minima, and one in seven Huang–Rhys factors, moved by 10% or more. Searching 26 crossings in all coordinates changed their barriers by about 20% of their mean, and lowered 5 by over 0.1 eV. In a small cell, VASP's HSE06 repeated 172 sums of the two relaxation energies to 0.3% of their mean in the wider gaps, and to 0.5% in the narrower. In one more it ended in another electronic state, and was 55% higher. A barrier that rests on an extended curve is rough. Searching 61 defects again, with three times the random moves, found a lower state at 7 of their 183 stable charges (4%).", "definitions": "Q is the mass-weighted distance along the straight line from the higher charge's minimum (x = 0) to the lower's (x = 1). A charge's relaxation energy is its energy at the other's structure above its own minimum. Its phonon energy is from the cell's curvature along Q about that minimum, and its Huang–Rhys factor counts the phonons in its relaxation. A barrier on the curves is the least classical energy at which the two states meet, with the carrier at its band's edge. Tunnelling or a crossing off the line can make a real activation energy far lower, and a repulsive centre's field adds to it. Marcus's is (released − λ)²/4λ, for the mean relaxation energy λ, where the two are within twofold. A capture is inverted if it releases more than the final charge's relaxation energy. Light's energies are vertical ones, between the level and that band's edge. They're given where they lie in the gap and both charges keep the carrier on the defect, and don't show that it glows. A width is at half height, for a Gaussian. It takes one vibration along the line for all those in the cell, and so is narrower than they would give wherever soft and stiff ones both take part. A cross-section is for direct capture by many phonons alone, into one final structure, and is the coefficient over √(3kT/m), with the density-of-states mass. It leaves out capture through excited or hydrogen-like states, other vibrations, Auger capture and light, so a real one can be far larger. The carrier is taken to be in its band, though many oxides trap holes by themselves. A host's atom between the sites, with an empty site beside it, has sometimes just swung aside by about 1 Å, with its bonds whole. A small v is a vacancy.", "notes_with_values_in_HSE06_unless_they_name_another_method": ["In this host HSE06 traps a hole with no defect, about 0.11 eV from its band's edge. So a defect binds one only by as much as its level is deeper than that.", "Some of these results are doubtful; see the notes after them."], "band_gap_eV": {"HSE06": 5.72, "DD-r²SCAN": 6.58, "HISS": 6.58, "r²SCAN": 4.59}, "level_above_valence_band_eV": {"HSE06": 2.33, "DD-r²SCAN": 2.7, "HISS": 2.98, "r²SCAN": 1.38}, "distance_between_the_minima_u½Å": {"HSE06": 4.74, "DD-r²SCAN": 4.6, "HISS": 4.67, "r²SCAN": 4.83}, "longest_move_of_an_atom_Å": {"HSE06": 0.48, "DD-r²SCAN": 0.47, "HISS": 0.47, "r²SCAN": 0.49}, "part_of_each_relaxation_energy_from_ions_beyond_the_cell_eV": 0.28, "states": [{"charge": 2, "net_spin_μB": 0, "structure_in_HSE06": "One S lies between the sites, with 2 O at 1.58 to 1.60 Å, 2 Hf at 2.49 to 2.92 Å and 1 Sr at 2.68 Å. One Sr lies on a 7-fold site of Hf, with 6 O at 2.23 to 2.57 Å and 1 S at 2.68 Å. A 3-fold site of O is empty, 1.22 Å from the S and 2.25 Å from the Sr. Those two atoms are 2.68 Å apart.", "relaxation_energy_eV": {"HSE06": 2.2, "DD-r²SCAN": 2.29, "HISS": 2.58, "r²SCAN": 1.76}, "phonon_energy_meV": {"HSE06": 37, "DD-r²SCAN": 39, "HISS": 40, "r²SCAN": 36}, "Huang_Rhys_factor": {"HSE06": 55.0, "DD-r²SCAN": 55.0, "HISS": 60.0, "r²SCAN": 45.0}}, {"charge": 1, "net_spin_μB": 1, "structure_in_HSE06": "One S lies between the sites, with 2 O at 1.65 to 2.04 Å, 3 Hf at 2.49 to 3.31 Å and 1 Sr at 2.74 Å. One Sr lies on a 7-fold site of Hf, with 6 O at 2.24 to 2.51 Å and 1 S at 2.74 Å. A 3-fold site of O is empty, 1.57 Å from the S and 2.19 Å from the Sr. Those two atoms are 2.74 Å apart.", "relaxation_energy_eV": {"HSE06": 2.63, "DD-r²SCAN": 2.74, "HISS": 2.81, "r²SCAN": 2.56}, "phonon_energy_meV": {"HSE06": 29, "DD-r²SCAN": 31, "HISS": 31, "r²SCAN": 28}, "Huang_Rhys_factor": {"HSE06": 83.0, "DD-r²SCAN": 83.0, "HISS": 85.0, "r²SCAN": 85.0}}], "electron_capture": {"reaction": "S_O–Sr_Hf(+2) + e⁻ → S_O–Sr_Hf(+1)", "centre": "attractive", "energy_released_eV": {"HSE06": 3.39, "DD-r²SCAN": 3.88, "HISS": 3.6, "r²SCAN": 3.2}, "barrier_rests_on_an_extended_curve_in": "DD-r²SCAN, HISS and r²SCAN", "barrier_on_the_curves_eV": {"DD-r²SCAN": "0.1 to 0.5, by where the extension begins", "HISS": "0.0 to 0.2, by where the extension begins", "r²SCAN": 0.04}, "Marcus's_barrier_eV": {"HSE06": 0.1, "DD-r²SCAN": 0.18, "HISS": 0.08, "r²SCAN": 0.13}, "emitted_light_eV": {"HSE06": 0.76, "DD-r²SCAN": 1.14, "HISS": 0.79, "r²SCAN": 0.64}, "its_width_at_0_K_eV": {"HSE06": 0.54}, "absorbed_light_that_frees_the_carrier_eV": {"HSE06": 5.59, "DD-r²SCAN": 6.17, "HISS": 6.18}, "doubts_on_the_cross_section": "With the coupling at S_O–Sr_Hf(+2) instead, HSE06 gives 1.2e-15 cm². A value over 2.7e-14 cm² passes what s-wave scattering allows at 300 K, so it only shows that the capture is very fast.", "direct_multiphonon_cross_section_at_300_K_cm²": {"HSE06": 3.6e-14, "r²SCAN": 6.4e-13}, "in_HSE06": {"coupling_eV_per_u½Å": 0.044, "coupling_taken_at": "S_O–Sr_Hf(+1)", "Sommerfeld_factor_at_300_K": 21.0, "coefficient_at_300_K_cm³_per_s": 3.3e-07, "cross_section_cm²": {"150 K": 4.1e-14, "450 K": 4.3e-14}, "its_activation_energy_near_300_K_eV": 0.01}}, "hole_capture": {"reaction": "S_O–Sr_Hf(+1) + h⁺ → S_O–Sr_Hf(+2)", "centre": "repulsive", "energy_released_eV": {"HSE06": 2.33, "DD-r²SCAN": 2.7, "HISS": 2.98, "r²SCAN": 1.38}, "barrier_on_the_curves_eV": {"HSE06": 0.01, "DD-r²SCAN": 0.05, "HISS": 0.04, "r²SCAN": 0.06}, "Marcus's_barrier_eV": {"HSE06": 0.0, "DD-r²SCAN": 0.0, "HISS": 0.01, "r²SCAN": 0.07}, "emitted_light_eV": {"HSE06": 0.13, "DD-r²SCAN": 0.41, "HISS": 0.4}, "absorbed_light_that_frees_the_carrier_eV": {"HSE06": 4.96, "DD-r²SCAN": 5.44, "HISS": 5.78, "r²SCAN": 3.94}, "no_cross_section": "No usable electron–phonon coupling was obtained."}, "agreement_between_methods": {"the_level_lies": {"in the gap's lower half": "HSE06, DD-r²SCAN, HISS and r²SCAN"}, "the_lower_barrier_on_the_curves_is": {"the hole's": "HSE06", "neither, within 0.05 eV or both too high": "r²SCAN"}, "the_electron's_capture_is": {"inverted": "HSE06, DD-r²SCAN, HISS and r²SCAN"}, "the_hole's_capture_is": {"inverted": "HSE06, DD-r²SCAN and HISS", "not inverted": "r²SCAN"}, "range_of_λ_among_the_hybrids_as_percent_of_its_mean": 11}, "atoms_in_HSE06": {"orbital_that_takes_the_carrier": "By Löwdin's projections at x = 0.4 and one k-point, which can make like atoms differ, it has 40% on S1 (mostly p), 20% on O2 (mostly p) and 14% on O1 (mostly p), and 1% on the half of the atoms that is furthest from the defect.", "bonds_and_near_distances_that_change_most_Å_from_+2_to_+1": ["Hf1–S1 3.097 → 3.537", "O2–S1 1.597 → 2.036", "Hf3–S1 2.915 → 2.569", "Hf4–O1 2.479 → 2.189", "Hf4–S1 3.680 → 3.404", "Hf5–S1 3.574 → 3.311"], "columns": "atom | place at x = 0, in Å from the defect's middle | move to x = 1, in Å | moments at x = 0 and 1, in μB | Bader charges likewise", "nearest_atoms": ["S1 | 0.28 1.05 0.44 | 0.10 -0.05 0.45 | 0.00 0.43 | 1.17 0.35", "Sr1 | -0.75 -1.41 0.10 | 0.04 0.03 -0.04 | 0.00 0.03 | 1.58 1.57", "O1 | 0.38 0.19 1.76 | -0.06 -0.43 0.22 | 0.00 0.13 | -1.33 -1.27", "O2 | 0.83 2.54 0.58 | 0.17 0.34 -0.16 | 0.00 0.21 | -1.33 -1.21", "O3 | -1.54 -2.83 -1.43 | 0.01 0.01 -0.01 | 0.00 0.00 | -1.39 -1.39", "O4 | 1.33 -2.15 0.48 | 0.02 -0.03 -0.02 | 0.00 0.00 | -1.36 -1.36", "O5 | -1.97 -2.84 1.43 | 0.02 0.01 -0.01 | 0.00 0.00 | -1.39 -1.39", "Hf1 | -0.34 1.08 -2.59 | 0.00 0.01 0.02 | 0.00 0.01 | 2.74 2.73", "Hf2 | 2.61 1.43 -0.35 | -0.09 0.04 0.06 | 0.00 0.02 | 2.65 2.67", "O6 | -1.77 -0.01 -1.58 | -0.01 0.01 0.01 | 0.00 0.01 | -1.40 -1.41", "O7 | 1.45 2.05 -1.98 | 0.01 -0.06 -0.05 | 0.00 0.01 | -1.38 -1.38", "O8 | -2.34 0.05 1.33 | -0.02 0.01 -0.04 | 0.00 0.00 | -1.41 -1.40", "O9 | 0.89 -0.46 -3.06 | -0.03 -0.03 0.02 | 0.00 0.00 | -1.37 -1.38", "O10 | -1.80 2.58 1.40 | -0.06 0.03 0.00 | 0.00 0.00 | -1.40 -1.40", "Hf3 | -1.29 1.11 2.90 | 0.01 0.00 -0.05 | 0.00 0.01 | 2.75 2.73", "O11 | 0.47 2.28 3.21 | 0.04 -0.08 -0.07 | 0.00 0.05 | -1.35 -1.33", "Hf4 | 1.96 -1.64 2.33 | -0.02 -0.03 0.01 | 0.00 0.01 | 2.75 2.75", "Hf5 | 1.76 3.62 2.43 | 0.00 0.00 -0.07 | 0.00 0.01 | 2.77 2.77"]}, "curves_in_HSE06": {"columns": "x | Q in u½Å | the cell's energy in eV above its own minimum, of S_O–Sr_Hf(+2) | of S_O–Sr_Hf(+1). Brackets mark a point that the curve leaves out, as one charge's electrons are changing their state there or before it, and a dash one that wasn't obtained.", "points": ["-0.73 | -3.44 | 2.630 | –", "-0.55 | -2.61 | 1.422 | –", "-0.38 | -1.78 | 0.622 | (3.505)", "-0.21 | -0.98 | 0.178 | 3.014", "0.00 | 0.00 | 0.000 | 2.346", "0.20 | 0.95 | 0.137 | 1.628", "0.40 | 1.90 | 0.489 | 0.941", "0.60 | 2.85 | 0.961 | 0.412", "0.80 | 3.79 | 1.457 | 0.099", "1.00 | 4.74 | 1.920 | 0.000", "1.24 | 5.86 | 2.439 | 0.121", "1.53 | 7.26 | 3.175 | 0.586", "1.82 | 8.65 | (4.130) | 1.443", "2.09 | 9.89 | (5.235) | 2.613"]}, "host_crystal": {"primitive_cell_Å": ["5.1136 0.0000 -0.0068", "0.0000 5.1816 0.0000", "-0.8647 0.0000 5.2237"], "supercell_matrix": [[-1, 2, -1], [1, 2, 1], [2, -1, -1]], "nearest_image_Å": 12.4, "means_over_directions_in_r²SCAN": {"optical_permittivity": 4.55, "static_permittivity": 17.6, "mean_longitudinal_optical_phonon_meV": 83}, "masses_of_one_band_and_valley_in_HSE06": {"electron": {"density_of_states": 1.6, "harmonic_mean": 1.3}, "hole": {"density_of_states": 3.1, "harmonic_mean": 2.7}}}, "notes_on_the_results": {"notes_with_values_in_HSE06_unless_they_name_another_method": ["This S_O–Sr_Hf(+2) lies 0.25 eV above the lowest that was found at that charge, and so is metastable. The level between the two charges' lowest states is at 2.58 eV from the valence band's edge.", "In S_O–Sr_Hf(+2), S has left its site.", "In S_O–Sr_Hf(+1), S has left its site.", "S_O–Sr_Hf(+1) is never the lowest charge (a negative U), by at least 0.47 eV: +2 and 0 are equal at 2.11 eV from the valence band's edge.", "In DD-r²SCAN and HISS the range of the electron's barrier includes an extension from a point at which two orbitals seem to mix, which tends to be too high.", "In DD-r²SCAN and r²SCAN the curves leave out one or more points at or between the minima, from where the energy or slope breaks from their trend, so barriers beyond that are less sure.", "In HISS the carrier changes its orbital on the defect between the minima. The curves keep to one orbital, so barriers beyond that change are less sure."]}, "run_times": ["HSE06 relaxation and search for lower electronic states in our DFT code, 4 runs (144 atoms): 30 to 43 s each on one H100.", "HSE06 in our DFT code: both charges' relaxations, the points of both curves, and the searches for lower electronic states (144 atoms): 264 s on one H100.", "HSE06 relaxation of the perfect supercell, and band edges in the primitive cell, in our DFT code (144 atoms): 19 s on one H200.", "HSE06 electron–phonon couplings with the band edges in our DFT code (144 atoms): 168 s on one H100.", "DD-r²SCAN in our DFT code: both charges' relaxations, the points of both curves, and the searches for lower electronic states (144 atoms): 329 s on one H100.", "DD-r²SCAN relaxation of the perfect supercell, and band edges in the primitive cell, in our DFT code (144 atoms): 17 s on one H200.", "HISS in our DFT code: both charges' relaxations, the points of both curves, and the searches for lower electronic states (144 atoms): 295 s on one H100.", "HISS relaxation of the perfect supercell, and band edges in the primitive cell, in our DFT code (144 atoms): 49 s on one H200.", "r²SCAN in our DFT code: both charges' relaxations, the points of both curves, and the searches for lower electronic states (144 atoms): 1,444 s on 32 vCPUs (Intel Xeon 6975P-C).", "r²SCAN relaxation of the perfect supercell, and band edges in the primitive cell, in our DFT code (144 atoms): 20 s on 32 vCPUs (AMD EPYC)."]}